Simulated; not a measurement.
{"formula": "Zr6PdZn", "space_group": "I4/mmm", "property": "Bader charges", "method": {"name": "r²SCAN, with Bader's analysis of the density", "program": "our DFT code", "known_error": "In our tests on over 100 crystals, our DFT code's and VASP's mean charges of an element differed by 0.01 e in the median, and by about 0.3 e at most, in perchlorates, where our DFT code's match a calculation with all the electrons."}, "notes": ["Sites are numbered by element in the order of the structure's list, and are given only where an element's atoms differ by 0.05 e or more.", "A Bader charge is not an oxidation state: in a salt it's usually smaller, and in an alloy it also counts how the atoms share the space.", "Our own script averages the atoms' charges, and gives any maximum of the density on a bond between two like atoms of a non-metal or metalloid to those atoms.", "Electrons between the atoms, as in an electride, count as an atom's unless the density has a maximum there."], "structure": {"cell": {"a": 4.512, "c": 16.43}, "sites": [["Zr", "4e", 0, 0, 0.2501], ["Zr", "8g", 0, 0.5, 0.1136], ["Pd", "2a", 0, 0, 0], ["Zn", "2b", 0, 0, 0.5]], "relaxed_in": "r²SCAN", "starting_structure": "a calculated one from the Alexandria database"}, "values": {"mean_charges_e": {"Zr": 0.43, "Pd": -1.58, "Zn": -0.97}, "charges_of_unlike_sites_e": {"Zr1": 0.32, "Zr2": 0.48}, "mean_basin_volumes_Å3": {"Zr": 20.5, "Pd": 24.2, "Zn": 20.1}}, "ground_state": {"method": "r²SCAN", "program": "our DFT code", "energy_above_hull_meV_per_atom": 31, "magnetic_order": "none"}, "run_times": {"this_property": ["Our DFT code, r²SCAN single point with Bader charges (8 atoms, 512 k-points): 24 s on 4 vCPUs (AMD EPYC)."]}}